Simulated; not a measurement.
{"formula": "Mg2Ir5BeB2", "space_group": "P4/mbm", "property": "optical response and colour of a metal", "method": {"name": "r²SCAN", "program": "dft", "known_error": "In our tests on 21 metals, its reflectance near 633 nm missed the measured one by 4 percentage points in the median, but by 19 to 28 in copper, TiN and AuAl₂, and in an earlier test by 38 in VN."}, "notes": ["The spectrum is that of independent particles, without local fields or spin–orbit coupling. The free electrons' damping isn't calculated, but taken as 0.1 eV. The transitions between bands are smeared by 0.1 eV, and their lifetimes, which would smooth peaks and dips, are left out.", "A reflectance is a flat surface's at normal incidence, and the colour is that of its mirror reflection in daylight. They and ε are means over polarisations. The film is free-standing and has that mean ε, and the sunlight is AM1.5G. The sphere is far smaller than the wavelength, and a value for a range is a mean over photon energy. The dip is the lowest clear local minimum from 390 to 750 nm, and its place is only rough.", "The lowest plasmon is taken as the first energy at which ε₁ rises through zero with an ε₂ under 2, or under 5 if that zero is sharp. The strongest peak of energy loss can lie far higher. Over 8 eV ε₁ often grazes zero, so the plasmon can be many eV wide, and another zero could have counted. Its energy hasn't been tested against measurement."], "values": {"unscreened_plasma_energy_of_free_electrons_eV": 5.31, "least_unscreened_plasma_energy_over_polarisations_eV": 3.86, "polarisation_of_plasmon_and_onset": "along c", "lowest_plasmon_eV": 22.57, "interband_onset_eV": null, "reflectance_percent": {"450 nm": 40, "550 nm": 41, "633 nm": 47, "650 nm": 49}, "permittivity_at_633_nm": {"ε1": -1.2, "ε2": 12}, "dip_in_reflectance": {"wavelength_nm": 510, "reflectance_percent": 37}, "interband_ε2": {"0.5 eV": 56, "0.75 eV": 35, "1 eV": 20, "1.25 eV": 12, "1.5 eV": 13, "2 eV": 11, "3 eV": 12, "5 eV": 11}, "plasmonic_quality_−ε1/ε2_at_633_nm": 0.1, "colour_CIELAB": {"L*": 71, "a*": 6, "b*": 3, "C*": 7}, "sunlight_absorbed_by_an_opaque_piece_percent": 41, "daylight_through_a_10_nm_film_percent": 39, "width_of_hyperbolic_range_eV": 0.0, "absorption_of_a_small_sphere_in_water_um2_per_um3": {"400 to 700 nm": 19, "700 to 1350 nm": 7.0}, "mean_interband_ε2_from_800_to_2500_nm": 24}, "structure": {"cell": {"a": 9.21, "c": 2.879}, "sites": [["Mg", "4g", 0.1758, 0.6758, 0], ["Ir", "2c", 0, 0.5, 0.5], ["Ir", "8j", 0.0699, 0.2064, 0.5], ["Be", "2a", 0, 0, 0], ["B", "4g", 0.37, 0.87, 0]], "relaxed_in": "r²SCAN", "starting_structure": "a calculated one from the Materials Project"}, "ground_state": {"method": "r²SCAN", "program": "dft", "energy_above_hull_meV_per_atom": 0, "magnetic_order": "none"}, "notes_on_the_results": {"notes": ["The DFT code found the electrons' ground state again for the spectrum, with its own PAW datasets, at the structure that an earlier build had relaxed. The spectrum's ε₁ includes, at each photon energy, the part from the empty bands above those that are summed, and from the atoms' cores where their datasets allow that.", "The free electrons' plasma energy is 5.31 eV (3.9 across c and 7.4 along c). The plasmon is given for light polarised along c, where the crystal conducts best. That polarisation's ε₁ first rises through zero at 2.13 eV, but with an ε₂ of 7.0 that is too damped to count as a plasmon. The lowest zero that is sharp, or has little loss, is the plasmon at 22.57 eV.", "Up to 8 eV, the mean ε₂ of the transitions between bands has local peaks of 12 at 2.9 eV and 7.3 at 7.4 eV. For light polarised along c, the ε₂ of the transitions between bands is already over 1 at 0.3 eV, the lowest energy that is looked at, so no onset is given. A clear window, in which it stays under 1 just above the plasmon, is looked for only where the plasmon lies under 5 eV.", "At 633 nm, depending on the polarisation, it reflects 49% across c and 44% along c, a contrast of 6 points by the unrounded values.", "Between 0.5 and 5 eV, a small sphere of it in water absorbs with its most prominent peak at 2.28 eV, where its cross-section for each volume is 21 μm² per μm³ and ε is 1.5 + 7.2i for the polarisation that absorbs most. By 5 eV that cross-section has risen further, to 47. The sphere's plasmon needs ε₁ near −3.5 and a small ε₂.", "From 6.55 eV to 8 eV, the highest that is looked at, ε₁ is negative for one polarisation and positive for another, and that is the widest of several such stretches. But to count as hyperbolic it has to be larger in size than ε₂ in both, and no such range is 0.05 eV wide. Within that stretch it comes nearest at 7.28 eV, where ε is 2.5 + 7.7i across c and −1.4 + 5.6i along c.", "ε₁ only grazes zero at the plasmon of 22.57 eV, so a small change in ε₁ would remove that crossing. At energies just above the plasmon it stays under 0.03, and it turns negative again at 22.77 eV. Its widest positive stretch after that is from 23.51 eV to 23.67 eV."]}, "run_times": {"this_property": ["r²SCAN single point with independent-particle optics (20 atoms, 256 k-points, 131 empty bands, k·p interpolation between the k-points): 89 s on 16 vCPUs (Intel Xeon)."]}}